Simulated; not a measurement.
{"formula": "Ho2HfS5", "space_group": "Pnma", "property": "effective masses", "method": {"name": "r²SCAN without spin–orbit coupling or phonons, as the bare bands' conductivity masses, averaged over each edge's carriers at 300 K", "program": "Our DFT code and BoltzTraP2 26.3.1", "known_error": "We have no test with 4f electrons in the core, and in our tests against HSE06 with spin–orbit coupling, r²SCAN's mean masses were 8% off for the electrons of 12 semiconductors and 13% off for the holes of nine, which were mostly too light."}, "notes": ["A carrier's mass is the harmonic mean over directions.", "The distance to the next band is the least at one k-point, among the states within 0.1 eV of the edge.", "Real 4f levels, which are left out, can lie within the gap, and then take the place of a band edge.", "The remaining notes are on the crystal's structure and ground state.", "Ho is calculated as trivalent, with its 4f electrons held in the core, so their moment and levels are left out. Its PAW file is pslibrary's, regenerated with an added f projector that was set by agreement with VASP.", "The gap in r²SCAN is typically 20 to 30% too narrow, by our tests.", "The ground state's values with spin–orbit coupling are our DFT code's without it, plus the changes that VASP finds in r²SCAN, since our DFT code can't add it with our PAW files that hold 4f electrons in the core."], "structure": {"cell": {"a": 11.51, "b": 7.686, "c": 7.224}, "sites": [["Ho", "8d", 0.179, 0.0028, 0.0204], ["Hf", "4c", 0.4949, 0.25, 0.0754], ["S", "4c", 0.2076, 0.25, 0.3092], ["S", "4c", 0.319, 0.25, 0.8311], ["S", "4c", 0.4968, 0.25, 0.448], ["S", "8d", 0.0947, 0.0359, 0.6601]], "relaxed_in": "r²SCAN", "starting_structure": "a calculated one from the Materials Project"}, "values": {"electron_mass_mₑ": 0.72, "electron_masses_by_direction_mₑ": {"along b": 0.48, "along c": 0.84, "along a": 1.2}, "electron_density_of_states_mass_mₑ": 0.74, "effective_density_of_conduction_states_at_300_K_per_cm3": 1.6e+19, "conduction_bottom_at": "Γ", "distance_to_the_next_conduction_band_eV": 0.37, "hole_mass_mₑ": 0.73, "hole_masses_by_direction_mₑ": {"along c": 0.54, "along b": 0.81, "along a": 0.97}, "hole_density_of_states_mass_mₑ": 0.7, "effective_density_of_valence_states_at_300_K_per_cm3": 1.5e+19, "valence_top_at": "Γ", "distance_to_the_next_valence_band_eV": 0.1}, "ground_state": {"method": "r²SCAN", "program": "our DFT code", "energy_above_hull_meV_per_atom": 15, "magnetic_order_without_4f_moments": "none"}, "run_times": {"this_property": ["Our DFT code, r²SCAN single point with band energies, 6 runs (32 atoms, 18 k-points): from 19 s (bands at 24 k-points) to 78 s (bands at 320 k-points) on 16 vCPUs (AMD EPYC), summing to 5.2 min.", "BoltzTraP2, band interpolation and Boltzmann transport (32 atoms, 6 bands, 486 irreducible k-points): 7 s on 4 vCPUs (AMD EPYC).", "Together these used 84 vCPU-minutes."]}}